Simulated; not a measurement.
{"formula": "Cu3P8S6Cl3", "space_group": "Pnma", "property": "Bader charges", "method": {"name": "r²SCAN, with Bader's analysis of the density", "program": "our DFT code", "known_error": "In our tests on over 100 crystals, our DFT code's and VASP's mean charges of an element differed by 0.01 e in the median, and by about 0.3 e at most, in perchlorates, where our DFT code's match a calculation with all the electrons."}, "notes": ["Sites are numbered by element in the order of the structure's list, and are given only where an element's atoms differ by 0.05 e or more.", "A Bader charge is not an oxidation state: in a salt it's usually smaller, and in an alloy it also counts how the atoms share the space.", "Our own script averages the atoms' charges, and gives any maximum of the density on a bond between two like atoms of a non-metal or metalloid to those atoms.", "The remaining notes are on the crystal's structure and ground state.", "r²SCAN puts Cu's and Ag's filled d levels too high, so such a compound's gap is typically 0.6 to 1.1 eV too narrow, and can close."], "values": {"mean_charges_e": {"Cu": 0.55, "P": 0.49, "S": -0.6, "Cl": -0.64}, "charges_of_unlike_sites_e": {"P1": 0.89, "P2": 0.32, "P3": 0.35, "P4": 0.4}, "mean_basin_volumes_Å3": {"Cu": 14.1, "P": 18.7, "S": 28.9, "Cl": 28.8}}, "structure": {"cell": {"a": 6.28, "b": 26.41, "c": 11.399}, "sites": [["Cu", "4c", 0.1943, 0.25, 0.1427], ["Cu", "8d", 0.2309, 0.0021, 0.3559], ["P", "8d", 0.0933, 0.1794, 0.0538], ["P", "8d", 0.1439, 0.0695, 0.9313], ["P", "8d", 0.1372, 0.5701, 0.9499], ["P", "8d", 0.1611, 0.6058, 0.131], ["S", "8d", 0.0796, 0.6304, 0.8363], ["S", "8d", 0.1084, 0.6825, 0.0947], ["S", "8d", 0.1685, 0.6299, 0.4899], ["Cl", "4c", 0.0592, 0.25, 0.3319], ["Cl", "8d", 0.1308, 0.5092, 0.6669]], "relaxed_in": "r²SCAN", "starting_structure": "a calculated one from the Materials Project"}, "ground_state": {"method": "r²SCAN", "program": "our DFT code", "energy_above_hull_meV_per_atom": 0, "magnetic_order": "none"}, "notes_on_the_results": {"notes": ["The basins leave out 4% of the cell, where the density is under 0.001 electrons per bohr³."]}, "run_times": {"this_property": ["Our DFT code, r²SCAN single point with Bader charges (80 atoms, 24 k-points): 2.0 min on 16 vCPUs (Intel Xeon)."]}}